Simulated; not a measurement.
{"material": "amorphous SiO₂/largely crystalline HfO₂ with an oxide layer of 75% Yb and 25% Sr", "family": "dipole layers between amorphous silica and largely crystalline hafnia", "design": {"dopant": "Yb", "codopant": "Sr", "share": 25}, "added_cations_1e14_per_cm2": {"Sr": 1.81, "Yb": 5.44}, "method": "Learned potentials made this structure. NEP89 quenched the two films, and PET-MAD relaxed them, and then, with every mass set to 25 u, melted the middle of the stack at 5000 K, held it at 3200 K for 4.5 ps, cooled it to 1400 K in 9 ps and then to 100 K, and relaxed it. r²SCAN in VASP at 420 eV (PAW, Γ point, dipole correction) then relaxed it for up to 12 steps, towards 0.12 eV/Å. Atoms tagged 0 stayed where the potentials put them, and those tagged 2 moved as one body. A threshold shift is the vacuum step of a blank, which is the same stack with a layer of HfO₂, less this stack's. The learned potential is poor for open 4f shells, so it melted Lu in place of Yb, and only the DFT relaxation tells the two apart. There Yb is trivalent, with its 4f electrons held in the core, so their levels are left out of the gap. Our DFT code has no PAW file of Eu, Gd or Yb with 4f in the core, so VASP calculated these cells. The undoped ones are our DFT code's.", "check_against_measurements": {"summary": "This method missed its check against measured shifts twice. At first, against the stack with no layer, only three of La, Al, Y, Mg and Sc had the right sign, where four were asked. The blank was brought in after that, and Ti, Ta, Sr and three lanthanides were tried, the last with Y standing in for them in the melt. Differences between layers were then 0.32 V off (root mean square), where 0.25 was allowed and predicting no change gives 0.44. Against the blank, ten of the 11 shifts were too negative, and two of the three measured as positive weren't reproduced. The most negative shift was about twice the largest reported for it, and for the four new elements with negative measured shifts, differences were no better than predicting none. So the check supports a large change's direction, and not its size. Most measured doses are unknown, and two values are inferred from abstracts. The other elements, and the gap, thickness and energy, are unchecked.", "properties": {"threshold shift": {"bar": "missed, with differences between layers 0.32 V off, where 0.25 was allowed and predicting no change gives 0.44, and two of three measured positive shifts not reproduced", "least_change_taken_as_resolved": "0.75 V"}}}, "limits": "There is no silicon channel, gate metal or fixed charge, and the layer was put at the interface by hand. The potentials have no explicit long-range electrostatics. PET-MAD's energies favour large dipoles more than r²SCAN's do, so it probably exaggerates differences between layers. The slab's free faces can set its gap. The melt's height is fixed by an assumed volume for each oxide, which the added thickness mostly repeats.", "zero_of_the_shifts": "The blank only adds HfO₂ to HfO₂, which should shift nothing, yet its vacuum step lies 0.26 ± 0.05 V from that of the stack with no layer, for an unknown cause. So the zero of these shifts is unsure by about that much, and those from the blank were mostly more negative than the measured ones.", "cells": 127, "threshold_shift_V": {"mean": -0.468, "standard_error": 0.078}, "added_thickness_angstrom": {"mean": 2.507, "standard_error": 0.022}, "slab_gap_r2SCAN_plus_HSE06_opening_eV": {"mean": 4.885, "standard_error": 0.069}, "energy_per_cation_from_crystalline_oxide_eV": {"mean": -0.17, "standard_error": 0.03}, "single_cells_shifts_V": [0.81, -1.35, -1.73, -0.31, -1.28, -0.6, -1.32, -0.82, -0.05, -0.02, 0.37, -0.32, -0.6, -0.36, -0.14, -3.15, -1.56, 1.12, -0.72, -2.64, 0.46, -0.45, 0.97, -0.09, -0.4, 0.07, -0.23, -0.83, 0.08, -1.3, -1.47, 0.58, 1.08, 0.2, -0.69, -1.1, -1.43, -1.32, -0.45, 0.76, 0.23, 0.65, -0.2, -1.44, -0.73, 0.44, -0.19, -0.36, -1.39, -0.08, -0.92, -1.39, -0.94, 0.21, 0.26, -0.62, -1.62, 0.49, -0.51, -1.69, -1.19, -0.17, 0.5, 0.73, -1.1, -0.51, 0.18, -1.01, 0.57, -1.39, -0.1, 1.3, -0.31, -0.14, -1.31, -0.34, -0.25, -1.59, -1.01, -0.46, -0.11, -0.43, -0.07, -2.09, -1.55, -0.47, 0.41, -1.73, -1.05, 0.06, -1.61, 2.37, -0.97, -0.19, 1.64, -1.54, 1.42, 0.94, -0.62, -0.97, -0.63, -0.84, 0.16, 0.31, -0.93, -0.41, 0.01, 0.88, -2.41, 0.22, -1.46, -0.65, -0.38, -1.08, 0.04, -0.79, -0.33, -0.25, -0.52, -0.72, -0.44, -1.43, -0.67, -0.31, -1.07, -0.33, -1.25], "report": "Means over 127 cells, each ± its standard error. Learned potentials melted, quenched and relaxed them, and r²SCAN relaxed their middles further.\nLeft out: 1 because an atom of the melt reached an outer face.\nThreshold shift from the blank: −0.47 ± 0.08 V. Single cells scatter by 0.88 V, with quartiles of −1.07, −0.44 and +0.05 V.\nThat is a dipole of −0.17 ± 0.03 D for each added cation, counted positive where the hafnia's side is positive.\nFrom the stack with no layer, the shift would be −0.20 ± 0.08 V. The check against measurements didn't settle which zero is better.\nFormal ionic charges on the same atoms, with no electronic screening, would give −0.25 ± 0.30 V from the blank.\nMeasured with Sr alone, in other stacks: the most negative of five caps of unknown dose (Kirsch et al., Applied Physics Letters, 2008), whose shifts were 0.25 to 0.6 V in size (Sivasubramani et al., VLSI Symposium 2007).\nNo measured shift was compared for Yb.\nSr: effective coordination number 5.2, with Sr–O bonds of 2.55 Å. Of its oxygens, 62% also bind Si and 45% Hf. Its depths have a standard deviation of 2.0 Å.\nYb: effective coordination number 5.1, with Yb–O bonds of 2.19 Å. Of its oxygens, 49% also bind Si and 58% Hf. Its depths have a standard deviation of 2.1 Å.\nAgainst the stack with no layer, Si–O–Si bridges change by −3.5 ± 0.2 a cell, and oxygens on just one Si by +7.2 ± 0.4. Against the blank, whose HfO₂ itself opens about two bridges, they change by −1.5 ± 0.2 and +3.0 ± 0.4.\nThickness added to the stack with no layer: +2.51 ± 0.02 Å. The melt was held 2.57 Å taller, by an assumed 35.5 Å³ for each added cation with its oxygen, so this thickness mostly repeats an input.\nGap of the whole slab: 4.89 ± 0.07 eV, against 5.09 in the blank. It is r²SCAN's mean of 3.80 eV, plus the 1.09 eV that HSE06 adds in 4 of the cells.\nIn r²SCAN the highest filled state lies 93% on O, with 26% in the two unmelted outer layers. In r²SCAN the lowest empty state lies 61% on Hf, 24% on O, 7% on Yb, 7% on Si, with 63% in the two unmelted outer layers. A state's shares are of its weight inside VASP's PAW spheres, and another division would give other shares.\nEnergy to take in a cation from SrO (space group 225, relaxed in r²SCAN in VASP) and Yb₂O₃ (space group 206, relaxed in r²SCAN in VASP): −0.17 ± 0.03 eV. It includes what the fast quench leaves in the glass.\nThe learned potential is poor for open 4f shells, so it melted Lu in place of Yb, and only the DFT relaxation tells the two apart. The undoped ones are our DFT code's.\nr²SCAN's root mean square force on the melted atoms was 0.23 eV/Å before it relaxed them. The largest force left in a cell has a median of 0.20 eV/Å, and is at most 1.53.", "run_times": ["melt and quench of 2 cells with the learned potential PET-MAD, 64 runs (163 atoms): 2,283 to 5,986 s each on 4 vCPUs (AMD EPYC, Intel Xeon).", "r²SCAN relaxation in VASP, 127 runs (163 atoms): 1,312 to 5,011 s each on 16 vCPUs (AMD EPYC, Intel Xeon).", "HSE06 single point in VASP, 4 runs (163 atoms): 970 to 1,998 s each on 16 vCPUs (AMD EPYC)."]}